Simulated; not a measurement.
{"formula": "ZnGa2Te4", "space_group": "I-4", "property": "surface energy and band edges", "of": {"face": "(1 0 3)", "terminations": ["Te, with Ga at 0.45 Å beneath it as cut", "Te, with Zn at 0.44 Å beneath it as cut"]}, "method": {"name": "r²SCAN+rVV10 on a slab", "program": "dft"}, "notes": ["The cut breaks 4.7 Ga–Te (2.63 Å) and 1.6 Zn–Te (2.65 Å) bonds per nm², for the two new faces together.", "The slab's two sides differ, so its energy and stress are their means, and any pair of numbers is in the order of the terminations.", "The slab is bare and stoichiometric. A learned potential (PET-OMat) chose its cut.", "The values leave out spin–orbit coupling.", "The remaining notes are on the crystal's structure and ground state.", "The gap in r²SCAN+rVV10 is typically 20 to 30% too narrow, by our tests.", "With spin–orbit coupling a gap in r²SCAN+rVV10 is usually too narrow, so it needn't be nearer the real one than the gap without."], "caution": "Some of these results are doubtful; see the notes after them.", "values": {"mean_surface_energy_J_per_m2": null, "ionisation_energy_eV": null, "electron_affinity_eV": null}, "structure": {"cell": {"a": 5.971, "c": 11.811}, "sites": [["Zn", "2a", 0, 0, 0], ["Ga", "2b", 0, 0, 0.5], ["Ga", "2c", 0, 0.5, 0.25], ["Te", "8g", 0.2327, 0.2645, 0.6335]], "relaxed_in": "r²SCAN+rVV10", "starting_structure": "a calculated one from the Materials Project", "slab": {"atoms": 42, "thickness_A": 19.7, "surface_cell": {"a": 5.97, "b": 11.14, "gamma": 105.6}}}, "ground_state": {"method": "r²SCAN+rVV10", "program": "dft", "energy_above_hull_meV_per_atom": 0, "magnetic_order": "none"}, "notes_on_the_results": {"notes": ["As cut, the slab has an electric field inside, from a polar cut or from charge that passes between its sides, and it wasn't relaxed. Another termination of this face needn't have one. Such a field tilts a slab's levels, and makes its energy depend on its thickness. So its figures are unreliable, and none is given as a value."], "on_the_method": {"known_error": "None applies, since it gives no value."}}, "run_times": {"this_property": ["The learned potential PET-OMat, first guess at the structure, which DFT may not use (7 atoms): 9 s on 4 vCPUs (AMD EPYC).", "The learned potential PET-OMat, screening and relaxations of candidate slabs, 5 runs (at most 128 atoms): from 45 s (1 face) to 3.5 min (14 faces) on 16 vCPUs, summing to 7.1 min.", "r²SCAN+rVV10 single point, 31 runs: from 8 s (14 atoms, 40 k-points) to 7.0 min (84 atoms, 32 k-points, cell with vacuum) on 16 vCPUs (AMD EPYC), summing to 38 min.", "r²SCAN+rVV10 single point, 4 runs: from 11 s (7 atoms, 54 k-points) to 18 s (14 atoms, 36 k-points) on 4 vCPUs (AMD EPYC), summing to 58 s.", "r²SCAN+rVV10 single point, 3 runs (7 atoms): from 8 s (64 k-points) to 1.7 min (1,024 k-points) on 4 vCPUs, summing to 2.0 min.", "r²SCAN+rVV10 single point (14 atoms, 36 k-points): 9 s on 16 vCPUs (Intel Xeon).", "r²SCAN+rVV10 relaxation in a fixed cell, 6 runs (cell with vacuum): from 32 s (28 atoms, 6 k-points, 5 steps) to 2.0 min (84 atoms, 4 k-points, 6 steps) on 16 vCPUs (AMD EPYC), summing to 7.8 min.", "r²SCAN+rVV10 single point with band energies, 3 runs (cell with vacuum): from 90 s (42 atoms, 8 k-points, bands at 18 k-points) to 2.9 min (84 atoms, 6 k-points, bands at 14 k-points) on 16 vCPUs (AMD EPYC), summing to 6.7 min.", "r²SCAN+rVV10 single point with band energies, 2 runs (7 atoms, bands at 1 k-point): 8 s (32 k-points) and 9 s (75 k-points) on 4 vCPUs (AMD EPYC).", "HSE06 single point with band energies (7 atoms, 75 k-points, bands at 4 k-points): 24 s on 16 vCPUs (AMD EPYC).", "HSE06 single point, 3 runs (cell with vacuum): from 1.7 min (28 atoms, 6 k-points) to 3.7 min (56 atoms, 4 k-points) on 16 vCPUs (AMD EPYC), summing to 9.0 min.", "Together these used 19 vCPU-hours.", "These runs were for 10 cuts of its faces together."]}}